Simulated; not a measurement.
{"molecule": "YCl2(OiPr)", "what": "How dichloro(isopropoxo)yttrium ionises, takes up an electron and breaks into ions, in the gas", "formula": "C3H7Cl2OY", "ligands": {"OiPr": "isopropoxo"}, "about": "Each species is calculated as one molecule in vacuum, in its lowest form found. Molecules are chosen to fill series, and some have never been made.", "series": ["The ions of MCl2(OiPr), in the gas", "The ions of YCl2X, in the gas", "Ions by the loss of Cl from MCl2(OiPr), in the gas", "Ions by the loss of Cl from YCl2X, in the gas", "Ions by the loss of OiPr from MCl2(OiPr), in the gas", "Ions by the loss of X from YCl2X, in the gas"], "method": {"program": "PySCF 2.15.1, with density fitting. Our own code converges most of its orbitals, by direct minimisation, moves the atoms, and does some of its sums in a faster order.", "structures": "Relaxed in ωB97X-D3(BJ) and def2-TZVP (def2-SVP on C and H past 12 atoms), with core potentials beyond Kr, and with diffuse s and p functions for an anion. Differences of its forces gave the harmonic vibrations. Hirshfeld's charges and spins rest on spherical, spin-restricted Hartree–Fock atoms in their ground configurations, with fractional fillings.", "search": "A neutral's shapes, conformers and spins were searched with the learned potential OrbMol-v2, and then with DFT. Each ion was relaxed in its likely spins, first in def2-SVP, from the neutral's structure, from forms that the potential proposed and, with up to 8 atoms, from stretched and bent ones. It's the lowest form that any start reached, even if its bonds changed. Other isomers weren't searched for, and may lie lower.", "energies": "Differences of single points on those structures, with all electrons and scalar relativity (X2C), in x2c-TZVPPall with diffuse s, p and d functions (on H, x2c-TZVPall with a diffuse s). Each electronic state is the lowest found in ωB97X-D3(BJ), and the other methods start from it. Open shells are unrestricted, and so is a singlet where that was found to lower it. The main method is ωB97M-V, whose VV10 term is added after convergence, and B2GP-PLYP is a double hybrid. Each species has the spin that is lowest in ωB97M-V, unless all three other functionals put another lower. PBE0, and r²SCAN more so, tend to spread a hole or an extra electron too widely, which makes such ions too stable. An anion counts only if it holds its electron, in ωB97M-V and at its own structure, since the energy of one that doesn't depends on the basis.", "CCSD(T)": "On BHandHLYP's determinant of the same state, in x2c-QZVPPall with diffuse s to f functions (on H, x2c-TZVPPall with diffuse s and p). The empty orbitals are cut to the natural ones with fillings over about 10⁻⁴, and MP2 adds the rest. The valence is correlated, with the outer core of groups 1 to 12 and the filled d shell of groups 13 and 14. It isn't extrapolated to a complete basis.", "shared_terms": "Every method's value includes the same spin–orbit shift, from two-component X2C with Boettger's screening, in a split-valence basis, with 30% exact and 70% non-collinear Slater exchange, whose spin part is scaled where a transition metal's spin would otherwise change. In tests that scaling itself lowered a state by up to 0.14 eV (2% of an ionisation energy), and which states had it isn't recorded. The shift can also miss much of a degenerate level's lowering, which matters most in small radicals of heavy metals. Adiabatic values and thresholds are for 0 K, with the same unscaled zero-point energies. Vertical ones have none. An affinity is positive where the anion lies below the neutral.", "neutrals_whose_search_was_refined_in_PBE0-D3(BJ)_in_dft": ["YCl2(OiPr)", "YCl2", "OiPr"]}, "checks_against_measurements": ["On 24 measured vertical ionisation energies of transition metals' compounds (d⁰ and d¹⁰ halides and oxides, metallocenes and two carbonyls), ωB97M-V is off by a mean of 0.22 eV (2.3%), which passes the limit of 5% that was set beforehand, as do its trends. It had no case like this one, so this counts as unchecked.", "On 23 measured adiabatic ionisation energies of transition metals' compounds (small oxides, carbonyls, Cp compounds and three monofluorides), ωB97M-V is off by a mean of 0.22 eV (2.9%), which passes the limit of 5% that was set beforehand, as do its trends. It had no case like this one, so this counts as unchecked.", "On 36 measured adiabatic electron affinities of transition metals' compounds (mostly oxides and carbonyls, with only two halides), ωB97M-V is off by a mean of 0.20 eV (9.8%), which passes the limit of 12% that was set beforehand, as do its trends. It had no case like this one, so this counts as unchecked.", "On 14 measured vertical detachment energies (two thirds of them of metal halides' closed-shell anions), ωB97M-V is off by a mean of 0.13 eV (2.7%), but that is too few to judge. It gave no value for 1 more. Its mean signed error is -2.0%, and its largest is 0.22 eV. Its differences between related molecules are 17% off, and 5 of the 5 that are clearly not zero have the right sign. The other methods' mean errors are PBE0-D3(BJ) 11.1% on 14, r²SCAN-D4 15.0% on 14, B2GP-PLYP-D3(BJ) 5.4% on 14, CCSD(T) 1.2% on 14.", "On 16 measured thresholds of dissociative ionisation (of halomethanes, three hydrides and three carbonyls), ωB97M-V is off by a mean of 0.25 eV (2.1%), which passes the limit of 3% that was set beforehand, as do its trends. It had no case like this one, so this counts as unchecked.", "Vertical affinities and the other thresholds have no check of their own."], "check_of_the_search": "120 of these molecules, of up to 25 atoms, were drawn at random and calculated again from other starts, with twice the search. Of 63 main-group ones, 59 kept their ionisation energies and adiabatic affinity within 0.05 eV (about 0.5% of an ionisation energy), and in 1 a value changed by over 0.2 eV or only one search found the ion. Of 57 with a transition metal, 54 kept their ionisation energies and adiabatic affinity within 0.05 eV (about 0.5% of an ionisation energy), and in none a value changed by over 0.2 eV or only one search found the ion.", "check_in_a_second_code": "Psi4 1.11 repeated ωB97M-V's single points for 56 small molecules drawn at random, from its own first guess and with no search for the electronic state. Of 99 adiabatic ionisation energies and affinities, 88 agree within 0.02 eV (about 0.2% of an ionisation energy, or 1% of an affinity), and 9 differ by over 0.1 eV. In 8 of those Psi4's total energies are the higher, as they would be if it stopped in a higher state. The median difference is 0.3 meV. ", "ionisation": {"vertical_ionisation_energy": {"eV": {"ωB97M-V": 10.24, "PBE0-D3(BJ)": 9.86, "r²SCAN-D4": 9.53, "B2GP-PLYP-D3(BJ)": 10.38, "CCSD(T)": 10.43}, "agreement": "They agree on its sign, and span 0.90 eV (9% of ωB97M-V's).", "of_which_eV": {"spin–orbit": 0.0}}, "adiabatic_ionisation_energy": {"eV": {"ωB97M-V": 9.41, "PBE0-D3(BJ)": 9.22, "r²SCAN-D4": 9.08, "B2GP-PLYP-D3(BJ)": 9.51, "CCSD(T)": 9.6}, "agreement": "They agree on its sign, and span 0.52 eV (6% of ωB97M-V's).", "of_which_eV": {"zero-point": -0.07, "spin–orbit": 0.0}}, "the_ion's_relaxation_from_the_neutral's_structure_in_ωB97M-V_eV": -0.77, "the_orbital_that_is_emptied_in_ωB97M-V": {"percent_on": {"O 2p": 60, "C 2p": 15, "H 1s": 11, "Cl 3p": 8}, "rms_radius_Å": 1.8, "without_that_electron_it_is_a": "doublet"}}, "attachment": {"vertical_electron_affinity": {"eV": {"ωB97M-V": 0.83, "PBE0-D3(BJ)": 0.99, "r²SCAN-D4": 1.05, "B2GP-PLYP-D3(BJ)": 0.92, "CCSD(T)": 0.94}, "agreement": "They agree on its sign, and span 0.22 eV (27% of ωB97M-V's).", "of_which_eV": {"spin–orbit": 0.0}}, "adiabatic_electron_affinity": {"eV": {"ωB97M-V": 1.0, "PBE0-D3(BJ)": 1.13, "r²SCAN-D4": 1.17, "B2GP-PLYP-D3(BJ)": 1.09, "CCSD(T)": 1.14}, "agreement": "They agree on its sign, and span 0.17 eV (17% of ωB97M-V's).", "of_which_eV": {"zero-point": 0.02, "spin–orbit": 0.0}}, "anion's_vertical_detachment_energy": {"eV": {"ωB97M-V": 1.21, "PBE0-D3(BJ)": 1.33, "r²SCAN-D4": 1.33, "B2GP-PLYP-D3(BJ)": 1.29, "CCSD(T)": 1.35}, "agreement": "They agree on its sign, and span 0.14 eV (12% of ωB97M-V's).", "of_which_eV": {"spin–orbit": 0.0}}, "the_ion's_relaxation_from_the_neutral's_structure_in_ωB97M-V_eV": -0.15, "the_extra_electron's_orbital_in_the_relaxed_anion_in_ωB97M-V": {"percent_on": {"Y 5s": 46, "Y 4d": 27, "beyond the free atoms' filled and partly filled shells": 25}, "rms_radius_Å": 2.3, "without_that_electron_it_is_a": "singlet"}}, "breaking": {"a_threshold_is": "The least energy that an electron has to bring, for two parts at rest in their lowest forms. An ion can appear later than that, since no barrier or rate of breaking is calculated, and attachment happens only at the molecule's resonances, which aren't calculated either. A negative threshold means that the step gives out energy. To break a bond into neutrals or an ion pair, an electron usually has to excite the molecule first, which can take several eV more than the energy given. Only the breaks that are listed were calculated, and another, such as one within a ligand or the loss of H2 or HX, may need less.", "breaks": [{"parts": [{"species": "YCl(OiPr)", "name": "chloro(isopropoxo)yttrium", "spins": {"YCl(OiPr)": "doublet", "YCl(OiPr)⁺": "singlet", "YCl(OiPr)⁻": "singlet"}, "in_ωB97M-V_eV": {"adiabatic ionisation energy": 5.84, "adiabatic electron affinity": 1.13}}, {"species": "Cl", "name": "chlorine atom", "spins": {"Cl": "doublet", "Cl⁺": "triplet", "Cl⁻": "singlet"}, "in_ωB97M-V_eV": {"adiabatic ionisation energy": 12.99, "adiabatic electron affinity": 3.59}}], "thresholds": [{"bond dissociation energy at 0 K": "YCl2(OiPr) → YCl(OiPr) + Cl", "eV": {"ωB97M-V": 5.36, "PBE0-D3(BJ)": 5.2, "r²SCAN-D4": 5.28, "B2GP-PLYP-D3(BJ)": 5.24, "CCSD(T)": 5.3}, "agreement": "They agree on its sign, and span 0.16 eV (3% of ωB97M-V's).", "of_which_eV": {"zero-point": -0.03, "spin–orbit": -0.04}}, {"dissociative ionisation": "e⁻ + YCl2(OiPr) → YCl(OiPr)⁺ + Cl + 2 e⁻", "eV": {"ωB97M-V": 11.21, "PBE0-D3(BJ)": 11.08, "r²SCAN-D4": 11.11, "B2GP-PLYP-D3(BJ)": 11.14, "CCSD(T)": 11.23}, "agreement": "They agree on its sign, and span 0.15 eV (1% of ωB97M-V's).", "of_which_eV": {"zero-point": -0.02, "spin–orbit": -0.04}, "dissociation_energy_of_YCl2(OiPr)⁺_into_these_in_ωB97M-V_eV": 1.8}, {"dissociative ionisation": "e⁻ + YCl2(OiPr) → YCl(OiPr) + Cl⁺ + 2 e⁻", "eV": {"ωB97M-V": 18.35, "PBE0-D3(BJ)": 18.18, "r²SCAN-D4": 18.31, "B2GP-PLYP-D3(BJ)": 18.12, "CCSD(T)": 18.2}, "agreement": "They agree on its sign, and span 0.23 eV (1% of ωB97M-V's).", "of_which_eV": {"zero-point": -0.03, "spin–orbit": -0.01}, "dissociation_energy_of_YCl2(OiPr)⁺_into_these_in_ωB97M-V_eV": 8.94}, {"dissociative attachment": "e⁻ + YCl2(OiPr) → YCl(OiPr)⁻ + Cl", "eV": {"ωB97M-V": 4.24, "PBE0-D3(BJ)": 4.22, "r²SCAN-D4": 4.4, "B2GP-PLYP-D3(BJ)": 4.16, "CCSD(T)": 4.02}, "agreement": "They agree on its sign, and span 0.38 eV (9% of ωB97M-V's).", "of_which_eV": {"zero-point": -0.06, "spin–orbit": -0.04}, "dissociation_energy_of_YCl2(OiPr)⁻_into_these_in_ωB97M-V_eV": 5.24}, {"dissociative attachment": "e⁻ + YCl2(OiPr) → YCl(OiPr) + Cl⁻", "eV": {"ωB97M-V": 1.78, "PBE0-D3(BJ)": 1.68, "r²SCAN-D4": 1.71, "B2GP-PLYP-D3(BJ)": 1.73, "CCSD(T)": 1.77}, "agreement": "They agree on its sign, and span 0.10 eV (6% of ωB97M-V's).", "of_which_eV": {"zero-point": -0.03, "spin–orbit": 0.0}, "dissociation_energy_of_YCl2(OiPr)⁻_into_these_in_ωB97M-V_eV": 2.78}, {"ion pair": "e⁻ + YCl2(OiPr) → YCl(OiPr)⁺ + Cl⁻ + e⁻", "eV": {"ωB97M-V": 7.62, "PBE0-D3(BJ)": 7.56, "r²SCAN-D4": 7.54, "B2GP-PLYP-D3(BJ)": 7.63, "CCSD(T)": 7.71}, "agreement": "They agree on its sign, and span 0.17 eV (2% of ωB97M-V's).", "of_which_eV": {"zero-point": -0.02, "spin–orbit": 0.0}}]}, {"parts": [{"species": "YCl2", "name": "yttrium dichloride", "spins": {"YCl2": "doublet", "YCl2⁺": "singlet", "YCl2⁻": "singlet"}, "in_ωB97M-V_eV": {"adiabatic ionisation energy": 6.56, "adiabatic electron affinity": 1.59}}, {"species": "OiPr", "name": "isopropoxyl radical", "spins": {"OiPr": "doublet", "OiPr⁺": "singlet", "OiPr⁻": "singlet"}, "in_ωB97M-V_eV": {"adiabatic ionisation energy, to OiPr⁺ (rearranged)": 5.56, "adiabatic electron affinity": 1.72}, "notes": ["OiPr⁺ has 1 stretched or broken C–H bond (1.89 Å) and 1 new O–H contact at a bonding distance (0.98 Å).", "In the search's def2-SVP, the lowest form with the neutral's bonds is a triplet 4.2 eV higher, which may not be a minimum."]}], "thresholds": [{"bond dissociation energy at 0 K": "YCl2(OiPr) → YCl2 + OiPr", "eV": {"ωB97M-V": 5.14, "PBE0-D3(BJ)": 4.93, "r²SCAN-D4": 4.94, "B2GP-PLYP-D3(BJ)": 5.14, "CCSD(T)": 5.26}, "agreement": "They agree on its sign, and span 0.33 eV (6% of ωB97M-V's).", "of_which_eV": {"zero-point": -0.09, "spin–orbit": 0.0}}, {"dissociative ionisation": "e⁻ + YCl2(OiPr) → YCl2⁺ + OiPr + 2 e⁻", "eV": {"ωB97M-V": 11.7, "PBE0-D3(BJ)": 11.51, "r²SCAN-D4": 11.46, "B2GP-PLYP-D3(BJ)": 11.77, "CCSD(T)": 11.9}, "agreement": "They agree on its sign, and span 0.44 eV (4% of ωB97M-V's).", "of_which_eV": {"zero-point": -0.08, "spin–orbit": 0.0}, "dissociation_energy_of_YCl2(OiPr)⁺_into_these_in_ωB97M-V_eV": 2.29}, {"dissociative ionisation": "e⁻ + YCl2(OiPr) → YCl2 + OiPr⁺ (rearranged) + 2 e⁻", "eV": {"ωB97M-V": 10.7, "PBE0-D3(BJ)": 10.59, "r²SCAN-D4": 10.63, "B2GP-PLYP-D3(BJ)": 10.73, "CCSD(T)": 10.92}, "agreement": "They agree on its sign, and span 0.33 eV (3% of ωB97M-V's).", "of_which_eV": {"zero-point": -0.04, "spin–orbit": 0.0}, "dissociation_energy_of_YCl2(OiPr)⁺_into_these_in_ωB97M-V_eV": 1.3}, {"dissociative attachment": "e⁻ + YCl2(OiPr) → YCl2⁻ + OiPr", "eV": {"ωB97M-V": 3.55, "PBE0-D3(BJ)": 3.57, "r²SCAN-D4": 3.75, "B2GP-PLYP-D3(BJ)": 3.62, "CCSD(T)": 3.62}, "agreement": "They agree on its sign, and span 0.20 eV (6% of ωB97M-V's).", "of_which_eV": {"zero-point": -0.11, "spin–orbit": 0.0}, "dissociation_energy_of_YCl2(OiPr)⁻_into_these_in_ωB97M-V_eV": 4.55}, {"dissociative attachment": "e⁻ + YCl2(OiPr) → YCl2 + OiPr⁻", "eV": {"ωB97M-V": 3.42, "PBE0-D3(BJ)": 3.31, "r²SCAN-D4": 3.27, "B2GP-PLYP-D3(BJ)": 3.37, "CCSD(T)": 3.43}, "agreement": "They agree on its sign, and span 0.16 eV (5% of ωB97M-V's).", "of_which_eV": {"zero-point": -0.14, "spin–orbit": 0.0}, "dissociation_energy_of_YCl2(OiPr)⁻_into_these_in_ωB97M-V_eV": 4.42}, {"ion pair": "e⁻ + YCl2(OiPr) → YCl2⁻ + OiPr⁺ (rearranged) + e⁻", "eV": {"ωB97M-V": 9.11, "PBE0-D3(BJ)": 9.22, "r²SCAN-D4": 9.44, "B2GP-PLYP-D3(BJ)": 9.21, "CCSD(T)": 9.28}, "agreement": "They agree on its sign, and span 0.33 eV (4% of ωB97M-V's).", "of_which_eV": {"zero-point": -0.05, "spin–orbit": 0.0}}]}], "notes": ["In ωB97M-V the lowest dissociative ionisation here is e⁻ + YCl2(OiPr) → YCl2 + OiPr⁺ (rearranged) + 2 e⁻, at 10.70 eV. It's the lowest in the other methods too.", "Of the thresholds given, the lowest whose ion keeps its own bonds is e⁻ + YCl2(OiPr) → YCl(OiPr)⁺ + Cl + 2 e⁻, at 11.21 eV.", "In ωB97M-V the lowest dissociative attachment here is e⁻ + YCl2(OiPr) → YCl(OiPr) + Cl⁻, at 1.78 eV. It's the lowest in the other methods too."]}, "structures": [{"species": "YCl2(OiPr)", "spin": "singlet", "in_ωB97X-D3(BJ)": {"parts": [{"part": "Y", "count": 1, "Hirshfeld_charge_e": 0.89}, {"part": "Cl", "count": 2, "distances_Å": {"Y–Cl": 2.465}, "Hirshfeld_charge_e": -0.33}, {"part": "OiPr", "count": 1, "distances_Å": {"Y–O": 1.979}, "Hirshfeld_charge_e": -0.24}], "angles_degrees": {"Cl–Y–Cl": [123], "Cl–Y–O": [118, 119]}, "zero_point_energy_eV": 2.733, "atoms_Å": "Y 0.000 0.000 0.000; Cl -1.926 1.366 0.710; Cl 1.102 -1.637 1.479; C 2.685 -0.060 -3.147; C 1.208 0.324 -3.152; C 0.386 -0.546 -4.097; O 0.685 0.225 -1.843; H 3.123 0.048 -4.151; H 3.250 0.583 -2.454; H 2.805 -1.107 -2.824; H 1.115 1.379 -3.473; H 0.462 -1.606 -3.802; H 0.747 -0.451 -5.134; H -0.674 -0.250 -4.073"}}, {"species": "YCl2(OiPr)⁺", "spin": "doublet", "⟨S²⟩_in_ωB97M-V": 0.76, "starts_relaxed": {"by the learned potential": 26, "by DFT": 3}, "in_ωB97X-D3(BJ)": {"parts": [{"part": "Y", "count": 1, "Hirshfeld_charge_e": 1.02, "Hirshfeld_spin": 0.01}, {"part": "Cl", "count": 2, "distances_Å": {"Y–Cl": 2.378}, "Hirshfeld_charge_e": -0.21, "Hirshfeld_spin": 0.01}, {"part": "OiPr", "count": 1, "distances_Å": {"Y–O": 2.213}, "Hirshfeld_charge_e": 0.41, "Hirshfeld_spin": 0.97}], "angles_degrees": {"Cl–Y–Cl": [117], "Cl–Y–O": [99, 105]}, "zero_point_energy_eV": 2.667, "atoms_Å": "Y 0.000 0.000 0.000; Cl -2.290 -0.337 -0.542; Cl 1.319 -1.955 0.356; C 2.711 -0.340 -2.983; C 1.176 0.176 -3.105; C 0.245 -0.943 -3.523; O 0.939 0.691 -1.881; H 2.947 -0.694 -3.996; H 3.364 0.492 -2.692; H 2.740 -1.158 -2.251; H 1.277 1.005 -3.837; H 0.294 -1.786 -2.813; H 0.521 -1.319 -4.519; H -0.791 -0.572 -3.568"}}, {"species": "YCl2(OiPr)⁻", "spin": "doublet", "⟨S²⟩_in_ωB97M-V": 0.75, "starts_relaxed": {"by the learned potential": 26, "by DFT": 3}, "in_ωB97X-D3(BJ)": {"parts": [{"part": "Y", "count": 1, "Hirshfeld_charge_e": 0.2, "Hirshfeld_spin": 0.94}, {"part": "Cl", "count": 2, "distances_Å": {"Y–Cl": 2.53}, "Hirshfeld_charge_e": -0.41, "Hirshfeld_spin": 0.02}, {"part": "OiPr", "count": 1, "distances_Å": {"Y–O": 2.025}, "Hirshfeld_charge_e": -0.38, "Hirshfeld_spin": 0.03}], "angles_degrees": {"Cl–Y–Cl": [113], "Cl–Y–O": [110]}, "zero_point_energy_eV": 2.708, "atoms_Å": "Y 0.000 0.000 0.000; Cl 2.367 -0.853 0.272; Cl -1.276 -1.222 -1.810; C -1.336 3.741 -1.326; C 0.060 3.279 -0.900; C 1.053 3.353 -2.063; O 0.008 1.986 -0.393; H -1.720 3.084 -2.124; H -2.029 3.680 -0.472; H -1.323 4.781 -1.698; H 0.418 3.967 -0.103; H 0.717 2.697 -2.884; H 1.149 4.383 -2.451; H 2.045 3.006 -1.735"}}], "run_times": ["ωB97X-D3(BJ) relaxations of a neutral species, with its vibrations, and its single points in four functionals and with spin–orbit coupling, and its ions at that structure, its Hartree–Fock orbitals and its dipole in small fields, in PySCF, 2 runs (13 to 14 atoms): 647 to 946 s each on 8 vCPUs (AMD EPYC, Intel Xeon).", "CCSD(T) in a quadruple-zeta basis, in PySCF, 6 runs (14 atoms): 636 to 9,527 s each on 32 vCPUs (AMD EPYC, Intel Xeon).", "search over the ions' shapes, conformers and spins, with the learned potential OrbMol-v2, 4 runs (3 to 14 atoms): 22 to 86 s each on 4 vCPUs (AMD EPYC).", "ωB97X-D3(BJ) relaxations of a cation, with its vibrations, and its single points in four functionals and with spin–orbit coupling, in PySCF, 2 runs (13 to 14 atoms): 423 to 1,405 s each on 8 vCPUs (AMD EPYC).", "ωB97X-D3(BJ) relaxations of an anion, with its vibrations, and its single points in four functionals and with spin–orbit coupling, in PySCF, 2 runs (13 to 14 atoms): 944 to 1,072 s each on 8 vCPUs (Intel Xeon).", "search over shapes, conformers and spins, with the learned potential OrbMol-v2 (13 atoms): 29 s on 4 vCPUs (AMD EPYC).", "CCSD(T) in a quadruple-zeta basis, in PySCF, 6 runs (13 atoms): 299 to 3,833 s each on 16 vCPUs (AMD EPYC, Intel Xeon).", "ωB97X-D3(BJ) relaxations of a neutral species, with its vibrations, and its single points in four functionals and with spin–orbit coupling, and its ions at that structure, its Hartree–Fock orbitals and its dipole in small fields, in PySCF, 3 runs (1 to 11 atoms): 20 to 657 s each on 4 vCPUs (AMD EPYC).", "CCSD(T) in a quadruple-zeta basis, in PySCF, 3 runs (1 atoms): 6 to 10 s each on 4 vCPUs (AMD EPYC).", "ωB97X-D3(BJ) relaxations of a cation, with its vibrations, and its single points in four functionals and with spin–orbit coupling, in PySCF, 3 runs (1 to 11 atoms): 14 to 291 s each on 4 vCPUs (AMD EPYC).", "ωB97X-D3(BJ) relaxations of an anion, with its vibrations, and its single points in four functionals and with spin–orbit coupling, in PySCF, 3 runs (1 to 11 atoms): 13 to 451 s each on 4 vCPUs (AMD EPYC).", "CCSD(T) in a quadruple-zeta basis, in PySCF, 6 runs (3 to 11 atoms): 49 to 615 s each on 8 vCPUs (AMD EPYC)."]}